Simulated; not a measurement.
{"formula": "Zr3Zn2Al3", "space_group": "Cmcm", "property": "relaxed structure and formation energy", "method": {"name": "r²SCAN", "program": "dft", "known_error": "On alloys and other crystals with few anions or none in our tests, it missed measured formation enthalpies by 0.05 eV per atom and volumes by 1.5% on average. Its competing phases and elements may have used any of our builds. Put on one zero, their energies agreed within 0.13 meV per atom in nine of ten, but about one magnetic run in fifty ended in another state."}, "notes": ["A learned potential took the relaxation's first steps, and DFT finished it. No distortion of lower symmetry was looked for, except any that an order of spins or orbitals brings, so the crystal may be unstable against one.", "The hull is built from a list of measured and predicted phases of these elements, in the same method. Most of those were relaxed by a learned potential and then loosely by DFT, which in a few left the potential's cell as it was.", "In our tests the cohesive energies of 22 transition metals missed by 0.4 eV per atom on average, and a compound carries its elements' errors in proportion.", "The states at the Fermi level are averaged over about 0.1 eV.", "A label such as Zr1 counts that element's sites, in the structure's order.", "The formation energy is relative to ω-Zr (lower in r²SCAN than its usual form), hcp Zn and fcc Al.", "Our list of phases has no other structure of this formula, so none was compared."], "values": {"formation_energy_eV_per_atom": -0.487, "energy_above_hull_meV_per_atom": 39, "cohesive_energy_eV_per_atom": 4.34, "band_gap_eV": 0.0, "states_at_fermi_level_per_eV_per_atom": 0.38, "unenhanced_sommerfeld_coefficient_mJ_per_K2_per_mol_of_atoms": 0.91, "density_g_per_cm3": 5.57, "volume_Å3_per_atom": 18.08, "magnetic_order": "none", "dimensions_of_bonding": 3, "is_polar": false, "nearest_neighbours_Å": {"Zn–Al": 2.46, "Zr–Al": 2.85}, "neighbours": {"Zr1": "5 Al (1 at 2.85, 2 at 2.96 and 2 at 3.02 Å), 4 Zn at 2.93 Å and 6 Zr (2 at 3.42 and 4 at 3.57 Å)", "Zr2": "7 Al at 2.85 to 3.30 Å, 3 Zn (1 at 2.93 and 2 at 2.97 Å) and 5 Zr at 3.42 to 3.79 Å [1 more Zn at 3.41 Å]", "Zn": "4 Al (2 at 2.46, 1 at 2.51 and 1 at 2.66 Å) and 5 Zr (3 at 2.93 and 2 at 2.97 Å)", "Al1": "2 Zn at 2.51 Å (105° apart) and 7 Zr (5 at 2.85 and 2 at 3.02 Å)", "Al2": "3 Zn (2 at 2.46 and 1 at 2.66 Å), 1 Al at 2.64 Å and 6 Zr at 2.96 to 3.30 Å"}, "shortest_distances_of_other_pairs_Å": {"Zn–Zn": 3.7}, "lowest_mixture_of_other_formulas": [{"formula": "ZrZnAl", "space_group": "Imma", "share_of_atoms": 0.675, "formation_energy_eV_per_atom": -0.517, "structure_is_by_analogy": true}, {"formula": "Zr4Al3", "space_group": "P6/mmm", "share_of_atoms": 0.175, "formation_energy_eV_per_atom": -0.512, "structure_is_from": "the Materials Project"}, {"formula": "Zr2ZnAl3", "space_group": "R-3m", "share_of_atoms": 0.15, "formation_energy_eV_per_atom": -0.582, "structure_is_from": "the Materials Project"}], "energy_above_that_mixture_meV_per_atom": 39}, "structure": {"cell": {"a": 4.08, "b": 10.162, "c": 13.956}, "sites": [["Zr", "4c", 0, 0.1458, 0.25], ["Zr", "8f", 0, 0.4262, 0.1143], ["Zn", "8f", 0, 0.2856, 0.6076], ["Al", "4c", 0, 0.8654, 0.25], ["Al", "8f", 0, 0.1182, 0.0389]], "relaxed_in": "r²SCAN", "before_relaxation": {"source": "a calculated one from the Alexandria database", "space_group": "Cmcm", "cell": {"a": 4.111, "b": 10.209, "c": 13.99}, "sites": [["Zr", "4c", 0, 0.1474, 0.25], ["Zr", "8f", 0, 0.4264, 0.1143], ["Zn", "8f", 0, 0.2852, 0.6077], ["Al", "4c", 0, 0.868, 0.25], ["Al", "8f", 0, 0.117, 0.0395]]}}, "notes_on_the_results": {"notes": ["No lower state came from starting with parallel spins."]}, "run_times": {"relaxation_and_ground_state": ["The learned potential PET-MAD, first guess at the structure, which DFT may not use (16 atoms): 11 s on 4 vCPUs (AMD EPYC).", "r²SCAN single point, 2 runs (16 atoms): 14 s (120 k-points, light settings) and 25 s (40 k-points, spin-polarised) on 4 vCPUs (AMD EPYC).", "r²SCAN single point, 3 runs (16 atoms): from 9 s (120 k-points, spin-polarised, light settings) to 11 s (300 k-points) on 16 vCPUs (AMD EPYC), summing to 29 s.", "r²SCAN relaxation (16 atoms, 180 k-points, 6 steps): 12 s on 16 vCPUs (AMD EPYC).", "r²SCAN single point with band energies (16 atoms, 160 k-points, bands at 169 k-points): 20 s on 16 vCPUs (AMD EPYC).", "Together these used 20 vCPU-minutes."]}}